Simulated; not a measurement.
{"formula": "PbAc2I2", "space_group": "R-3m", "property": "relaxed structure and formation energy", "method": {"name": "r²SCAN+rVV10", "program": "dft", "known_error": "On layered crystals in our tests, it missed measured formation enthalpies by 0.08 eV per atom and volumes by 1.9% on average."}, "notes": ["A learned potential took the relaxation's first steps, and DFT finished it. No distortion of lower symmetry was looked for, except any that an order of spins or orbitals brings, so the crystal may be unstable against one.", "The values with spin–orbit coupling rest on a further run, with no atom moved. All the others leave it out.", "The hull is built from a list of measured and predicted phases of these elements, in the same method. Most of those were relaxed by a learned potential and then loosely by DFT, which in a few left the potential's cell as it was.", "Without spin–orbit coupling, which lowers free atoms of Tl, Pb, Bi and Po, the cohesive energy is too high.", "The formation energy is relative to fcc Pb, fcc Ac and solid I₂.", "Our list of phases has no other structure of this formula, so none was compared.", "Actinium has no stable isotope, so this crystal is radioactive.", "Its two gaps alone don't show whether spin–orbit coupling has inverted the bands.", "Without spin–orbit coupling, the gap in r²SCAN+rVV10 of a compound of Pb, Bi or Po can be far wider than the real one, as it is in PbTe and Bi₂Te₃.", "With spin–orbit coupling a gap in r²SCAN+rVV10 is usually too narrow, unless the bands are inverted, so it needn't be nearer the real one than the gap without."], "caution": "Some of these results are doubtful; see the notes after them.", "values": {"formation_energy_eV_per_atom": -1.366, "energy_above_hull_meV_per_atom": 0, "cohesive_energy_eV_per_atom": 4.1, "band_gap_eV": 0.59, "gap_is_direct": false, "least_direct_gap_eV": 0.7, "density_g_per_cm3": 6.86, "volume_Å3_per_atom": 44.32, "magnetic_order": "none", "formation_energy_with_spin_orbit_eV_per_atom": -1.372, "band_gap_with_spin_orbit_eV": 0.27, "least_direct_gap_with_spin_orbit_eV": 0.56, "dimensions_of_bonding": 2, "is_polar": false, "nearest_neighbours_Å": {"Pb–Ac": 3.35, "Ac–I": 3.44}, "neighbours": {"Pb": "6 Ac at 3.35 Å [octahedron]", "Ac": "3 Pb at 3.35 Å and 3 I at 3.44 Å", "I": "3 Ac at 3.44 Å"}, "lowest_mixture_of_other_formulas": [{"formula": "AcI3", "space_group": "P6_3/m", "share_of_atoms": 0.533, "formation_energy_eV_per_atom": -1.845, "structure_is_by_analogy": true}, {"formula": "Ac4Pb3", "space_group": "I-43d", "share_of_atoms": 0.467, "formation_energy_eV_per_atom": -0.787, "structure_is_by_analogy": true}], "energy_above_that_mixture_meV_per_atom": -15}, "structure": {"cell": {"a": 4.834, "c": 32.861}, "sites": [["Pb", "3a", 0, 0, 0], ["Ac", "6c", 0, 0, 0.3895], ["I", "6c", 0, 0, 0.2161]], "relaxed_in": "r²SCAN+rVV10", "before_relaxation": {"source": "a calculated one from the Open Quantum Materials Database", "space_group": "R-3m", "cell": {"a": 4.868, "c": 34.813}, "sites": [["Pb", "3a", 0, 0, 0], ["Ac", "6c", 0, 0, 0.3866], ["I", "6c", 0, 0, 0.2228]]}}, "notes_on_the_results": {"notes": ["With a gap as narrow as this crystal's, r²SCAN+rVV10 can put the wrong valley lowest, as it does in Ge.", "Through its 3 I, Ac shares corners with 6 Ac (Ac–I–Ac 89°). That count leaves out Pb.", "The strongest bonds, judged by their lengths, form layers, and the shortest contact between those is I–I at 4.28 Å.", "No moments survive from a start with parallel spins.", "The band gap is indirect, from Γ to the zone-boundary point k = (0, 0.5, 1). The least direct gap lies at the zone-boundary point k = (0, 0.5, 1). Here k is in the reciprocal axes of the conventional cell."]}, "run_times": {"relaxation_and_ground_state": ["The learned potential PET-MAD, first guess at the structure, which DFT may not use (5 atoms): 12 s on 4 vCPUs (AMD EPYC).", "r²SCAN+rVV10 single point, 3 runs (5 atoms): from 15 s (50 k-points) to 27 s (49 k-points, spin-polarised) on 4 vCPUs (Intel Xeon), summing to 68 s.", "r²SCAN+rVV10 relaxation, 2 runs (5 atoms): 51 s (242 k-points, 2 steps) and 4.3 min (100 k-points, 9 steps) on 4 vCPUs (Intel Xeon).", "r²SCAN+rVV10 single point with band energies, 3 runs (5 atoms, 121 k-points): from 16 s to 43 s (both of those: bands at 12 k-points) on 4 vCPUs (Intel Xeon), summing to 92 s.", "r²SCAN+rVV10 single point with band energies (5 atoms, 121 k-points, bands at 41 k-points): 3 s on one H100 GPU.", "r²SCAN+rVV10+SOC single point with band energies (5 atoms, 50 k-points, bands at 9 k-points): 1.9 min on 4 vCPUs (Intel Xeon Platinum 8488C).", "r²SCAN+rVV10+SOC single point with band energies (5 atoms, 50 k-points, with a search for the band edges over many further k-points): 80 s on 16 vCPUs (AMD EPYC).", "Together these used 61 vCPU-minutes and 3 s of an H100."]}}